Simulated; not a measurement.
{"formula": "Cs5AuO2(CO3)", "space_group": "Pmm2", "property": "band gap", "method": {"name": "HSE06, without phonons or spin–orbit coupling, but for the values that name the coupling", "program": "dft", "known_error": "In our tests on 150 semiconductors to which it gave 1 to 4 eV, HSE06 missed the measured gap by 0.3 eV on average, and was up to about 1 eV too narrow in ionic ones."}, "notes": ["The change that spin–orbit coupling makes to the gap is from HSE06 made self-consistent with it.", "In our tests on 16 gaps under 4 eV, HSE06 with the coupling was 0.2 eV narrower than measured on average, and it can be 1 eV narrower in an ionic crystal.", "Coordinates of k are in the reciprocal axes of the conventional cell."], "structure": {"cell": {"a": 5.722, "b": 9.714, "c": 5.867}, "sites": [["Cs", "1a", 0, 0, 0], ["Cs", "2g", 0, 0.2606, 0.476], ["Cs", "2h", 0.5, 0.2723, 0.946], ["Au", "1b", 0, 0.5, 0.9815], ["C", "1c", 0.5, 0, 0.4951], ["O", "1c", 0.5, 0, 0.7162], ["O", "2g", 0, 0.2939, 0.9832], ["O", "2h", 0.5, 0.1158, 0.3855]], "relaxed_in": "r²SCAN+rVV10", "starting_structure": "a calculated one, made by putting other elements into a structure from the Materials Project or the Crystallography Open Database and relaxing it with the learned potential PET-OMat"}, "values": {"band_gap_eV": 2.26, "gap_type": "indirect", "valence_top_at": "zone-boundary point k = (0, 0.5, 0)", "conduction_bottom_at": "zone-boundary point k = (0, 0, 0.5)", "least_direct_gap_eV": 2.31, "least_direct_gap_at": "zone-boundary point k = (0, 0, 0.5)", "band_gap_with_spin_orbit_eV": 2.19, "least_direct_gap_with_spin_orbit_eV": 2.28}, "ground_state": {"method": "r²SCAN+rVV10", "program": "dft", "energy_above_hull_meV_per_atom": 62, "band_gap_eV": 1.18, "band_gap_with_spin_orbit_eV": 1.11, "magnetic_order": "none"}, "run_times": {"this_property": ["HSE06 single point with band energies, 2 runs (12 atoms): 13 s (18 k-points, bands at 1 k-point) and 56 s (75 k-points, bands at 6 k-points) on 16 vCPUs (Intel Xeon).", "HSE06+SOC single point with band energies (12 atoms, 18 k-points, bands at 1 k-point): 68 s on 16 vCPUs (Intel Xeon).", "Together these used 37 vCPU-minutes."]}}